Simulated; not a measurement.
{"formula": "CuGeO3", "space_group": "P2_1/c", "property": "lattice thermal conductivity", "of": {"temperature_K": 600}, "method": {"name": "the phonons' Boltzmann equation with three-phonon, four-phonon and isotope scattering but none by spins, and wave-like tunnelling between branches, on forces from r²SCAN", "program": "The DFT code, phono3py 4.13 and FourPhonon 1.3, with our own scripts for the force constants", "known_error": "In our test of r²SCAN near 300 K on 44 crystals that are bonded in three dimensions, it lay typically 13% above single crystals' measured values and 50% above polycrystals', and one in ten was off by a factor of 2. None of those was a metal or a magnet, or held hydrogen."}, "notes": ["The crystal is taken as perfectly ordered, and any mixing of its elements on one kind of site, as in a solid solution, would usually lower the conductivity, and greatly if their masses differ widely.", "The conductivity is a mean over directions, for the perfect lattice as it is at 0 K, whether or not that survives to this temperature.", "The force constants were fitted to the forces in 36 randomly displaced supercells, with Born charges found by perturbation theory with PBEsol+U, on the crystal as relaxed in that, with a U of 7 eV on Cu.", "The forces are those of the antiferromagnetic state that was calculated, at 0 K. Heat that the spins carry is left out, and so is their scattering of phonons. That scattering would lower the lattice's part, above all where the spins are disordered. In our test at 300 K, MnF₂, MnO and MnTe, and NiO and Fe₂O₃ with a U, came out at 0.7 to 1.4 times their measured conductivities, but Cr₂O₃ at 3.4 times.", "The strongest bonds set the cubic forces' share, which says little of a loosely held atom.", "The carriers' medians are weighted by the heat that each mode carries, and that of the free path needn't be the product of the other two. These medians follow whichever modes still carry the heat, so more scattering can raise them.", "Branches are counted from the lowest at each wavevector.", "The phonons' mesh has 315 wavevectors, and a listed mode's share of the heat is that of all its equivalent wavevectors together. The modes nearest Γ also stand for the longer waves that the mesh misses, so their shares, and those of the lowest frequencies, depend on the mesh.", "Tunnelling between branches is in the conductivity, and is left out of the shares of the heat and of the medians.", "The grains' walls are taken to scatter every phonon. The values by axis within one grain have the bulk crystal's tunnelling.", "An element's sites are numbered in the order in which the structure lists them.", "The heat capacity and the diffusivity too are the vibrations' alone.", "Wavevectors q are in the reciprocal axes of the conventional cell.", "The remaining notes are on the crystal's structure and ground state.", "A real form can lie above another if it is made at high pressure or temperature. DFT can also misrank two forms, as r²SCAN puts rutile above anatase, and hcp Co above bcc.", "r²SCAN can choose the wrong magnetic order, or give one to a crystal that really has none."], "caution": "The crystal's structure or ground state is in some doubt; see the notes after the results.", "structure": {"cell": {"a": 4.854, "b": 6.745, "c": 6.254, "beta": 93.64}, "sites": [["Cu", "2a", 0, 0, 0], ["Cu", "2c", 0, 0, 0.5], ["Ge", "4e", 0.4966, 0.2026, 0.2534], ["O", "4e", 0.1517, 0.1133, 0.2541], ["O", "4e", 0.3286, 0.697, 0.5004], ["O", "4e", 0.3421, 0.0449, 0.6837]], "relaxed_in": "r²SCAN", "starting_structure": "a calculated one from the Materials Project"}, "values": {"conductivity_W_per_m_K": 5.8, "conductivity_by_axis_W_per_m_K": {"a": 5.2, "b": 5.4, "c": 6.8}, "principal_conductivities_W_per_m_K": [4.8, 5.4, 7.3], "isotopically_pure_conductivity_W_per_m_K": 5.9, "conductivity_in_100_nm_grains_W_per_m_K": 4.6, "conductivity_by_axis_within_one_100_nm_grain_W_per_m_K": {"a": 4.0, "b": 4.4, "c": 5.2}, "frequency_below_which_heat_is_carried_in_100_nm_grains_cm-1": {"50%": 93, "90%": 270}, "percent_of_heat_by_the_lowest_three_branches_in_100_nm_grains": 59, "lattice_thermal_diffusivity_mm2_per_s": 1.6, "isochoric_heat_capacity_MJ_per_m3_K": 3.71, "heat_carriers": {"median_free_path_nm": 19, "median_speed_km_per_s": 3.0, "median_lifetime_ps": 5.8, "percent_of_heat_capacity_that_carries_half_the_heat": 0.9}, "frequency_below_which_heat_is_carried_cm-1": {"50%": 81, "90%": 235}, "percent_of_heat_by_frequency_cm-1": {"0 to 50": 21, "50 to 100": 44, "100 to 150": 13, "150 to 200": 8, "200 to 250": 5, "250 to 300": 3, "300 to 350": 2, "over 350": 4}, "percent_of_heat_by_branch": {"1": 21, "2": 26, "3": 20, "4": 3, "5": 2, "6": 2, "7 to 60": 25}, "modes_that_carry_the_most_heat": [{"branch": 3, "at": "q = (0, 0, 1/7)", "equivalent_wavevectors": 2, "frequency_cm-1": 56, "speed_km_per_s": 7.4, "lifetime_ps": 23, "percent_of_heat": 5.0}, {"branch": 3, "at": "q = (1/9, 0, 0)", "equivalent_wavevectors": 2, "frequency_cm-1": 52, "speed_km_per_s": 6.9, "lifetime_ps": 12, "percent_of_heat": 2.4}, {"branch": 2, "at": "q = (1/9, 1/5, 0)", "equivalent_wavevectors": 4, "frequency_cm-1": 47, "speed_km_per_s": 3.9, "lifetime_ps": 18, "percent_of_heat": 2.3}, {"branch": 3, "at": "q = (0, 1/5, 1/7)", "equivalent_wavevectors": 4, "frequency_cm-1": 82, "speed_km_per_s": 6.0, "lifetime_ps": 7.7, "percent_of_heat": 2.3}, {"branch": 2, "at": "q = (1/9, 0, 0)", "equivalent_wavevectors": 2, "frequency_cm-1": 29, "speed_km_per_s": 3.8, "lifetime_ps": 40, "percent_of_heat": 2.3}, {"branch": 2, "at": "q = (0, 0, 1/7)", "equivalent_wavevectors": 2, "frequency_cm-1": 29, "speed_km_per_s": 3.8, "lifetime_ps": 37, "percent_of_heat": 2.1}, {"branch": 1, "at": "q = (0, 1/5, 0)", "equivalent_wavevectors": 2, "frequency_cm-1": 30, "speed_km_per_s": 3.0, "lifetime_ps": 37, "percent_of_heat": 2.0}, {"branch": 3, "at": "q = (0, 1/5, 0)", "equivalent_wavevectors": 2, "frequency_cm-1": 66, "speed_km_per_s": 6.2, "lifetime_ps": 8.0, "percent_of_heat": 1.8}], "heat_capacity_weighted_anharmonic_linewidth_percent_of_frequency": 2.6, "cubic_forces_at_classical_thermal_displacements_percent_of_harmonic": 20, "four_phonon_percent_of_heat_carrying_phonons_scattering": 9, "tunnelling_percent_of_conductivity": 12}, "ground_state": {"method": "r²SCAN", "program": "dft", "energy_above_hull_meV_per_atom": 80, "magnetic_order": "antiferromagnetic", "kind_of_order_is_decided_in_this_method": false}, "notes_on_the_results": {"notes": ["The direction of the lowest principal value lies 23° from a.", "The conductivity would be 9% higher without four-phonon scattering, and unchanged in the relaxation-time approximation.", "Our own correction for the longest sound waves, which phono3py's mesh samples poorly, gives 12% of the conductivity.", "Tunnelling isn't calculated again for the mean values without four-phonon scattering, with one isotope of each element and in grains, but is held at 0.73 W/(m K).", "By the fitted force constants, the lowest optical mode at Γ is 99 cm⁻¹, with 91% of its kinetic energy on Cu (64% on Cu1 and 26% on Cu2); and the lowest mode of the waves that double the cell, at q = (0, 1/2, 0), is 73 cm⁻¹, moving the atoms mostly along c, with 51% of its kinetic energy on Cu (28% on Cu1 and 23% on Cu2), 28% on Ge and 21% on O.", "A separate calculation of its harmonic spectrum, by frozen waves, found no imaginary mode at its own wavevectors.", "The remaining notes are on the crystal's structure and ground state.", "Another structure of this formula, a measured one (COD 1539510) in space group Pmma, lies 44 meV per atom below the crystal.", "The magnetic order is undecided, since the lowest states are too close to rank with confidence.", "Without a U, the gap in r²SCAN of a compound with moments on an open d shell can be several times too narrow."]}, "run_times": {"this_property": ["Drawing of randomly displaced supercells: 3 s on 4 vCPUs (AMD EPYC).", "r²SCAN single point, 40 runs (spin-polarised): from 48 s (160 atoms, 4 k-points) to 6.5 min (200 atoms, 12 k-points) on 16 vCPUs (AMD EPYC), summing to 95 min.", "PBEsol+U single point, 2 runs (40 atoms, 24 k-points, spin-polarised): 25 to 32 s each on 4 vCPUs (AMD EPYC).", "PBEsol+U single point (40 atoms, 96 k-points, spin-polarised): 24 s on 16 vCPUs (AMD EPYC).", "PBEsol+U search for the lowest filling of the orbitals (40 atoms, 8 k-points, spin-polarised, light settings): 55 s on 4 vCPUs (AMD EPYC).", "PBEsol+U relaxation (40 atoms, 24 k-points, spin-polarised, 6 steps): 29 s on 16 vCPUs (AMD EPYC).", "PBEsol+U single point with band energies, 3 runs (40 atoms, 96 k-points, spin-polarised): from 17 s (bands at 11 k-points) to 52 s (bands at 82 k-points) on 16 vCPUs (AMD EPYC), summing to 1.7 min.", "PBEsol+U DFPT permittivity and Born charges with their ground state (40 atoms, 36 k-points, 144-point k-mesh for the field's response in a reduced basis, spin-polarised): 9.5 min on 32 vCPUs (AMD EPYC).", "phono3py and FourPhonon, phonon Boltzmann transport with three-phonon scattering and randomly sampled four-phonon processes, after a fit of force constants to given forces (20 atoms, 315 three-phonon q-points): 7.5 min on 16 vCPUs (Intel Xeon).", "Together these used 33 vCPU-hours."]}}